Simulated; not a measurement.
{"formula": "LaPt4Ga2Al", "space_group": "R-3m", "property": "Bader charges", "method": {"name": "r²SCAN, with Bader's analysis of the density", "program": "our DFT code", "known_error": "In our tests on over 100 crystals, our DFT code's and VASP's mean charges of an element differed by 0.01 e in the median, and by about 0.3 e at most, in perchlorates, where our DFT code's match a calculation with all the electrons."}, "notes": ["Sites are numbered by element in the order of the structure's list, and are given only where an element's atoms differ by 0.05 e or more.", "A Bader charge is not an oxidation state: in a salt it's usually smaller, and in an alloy it also counts how the atoms share the space.", "Our own script averages the atoms' charges, and gives any maximum of the density on a bond between two like atoms of a non-metal or metalloid to those atoms.", "Electrons between the atoms, as in an electride, count as an atom's unless the density has a maximum there.", "The values leave out spin–orbit coupling."], "values": {"mean_charges_e": {"La": 1.69, "Pt": -1.33, "Ga": 0.7, "Al": 2.22}, "charges_of_unlike_sites_e": {"Pt1": -1.18, "Pt2": -1.48}, "mean_basin_volumes_Å3": {"La": 21.3, "Pt": 22.8, "Ga": 12.7, "Al": 4.5}}, "structure": {"cell": {"a": 4.289, "c": 26.783}, "sites": [["La", "3a", 0, 0, 0], ["Pt", "6c", 0, 0, 0.1377], ["Pt", "6c", 0, 0, 0.4069], ["Ga", "6c", 0, 0, 0.2425], ["Al", "3b", 0, 0, 0.5]], "relaxed_in": "r²SCAN", "starting_structure": "a calculated one from the Alexandria database"}, "ground_state": {"method": "r²SCAN", "program": "our DFT code", "energy_above_hull_meV_per_atom": 40, "magnetic_order": "none"}, "run_times": {"this_property": ["Our DFT code, r²SCAN single point with Bader charges (8 atoms, 722 k-points): 38 s on 4 vCPUs (Intel Xeon)."]}}